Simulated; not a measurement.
{"formula": "TlCrOsO6", "space_group": "P312", "property": "band gap", "method": {"name": "HSE06, without phonons or spin–orbit coupling", "program": "dft", "known_error": "In our tests HSE06 left no gap in two magnets that are measured to have one of about 1 eV or more."}, "notes": ["The calculation keeps the crystal's symmetry, so it could miss a gap that needs orbitals or charges to order, or atoms to pair.", "Spin–orbit coupling, which is left out, can open a gap in a partly filled 4d or 5d shell.", "The remaining notes are on the crystal's structure and ground state.", "A non-collinear magnetic order, of which none was calculated, may be lower.", "Without a U, r²SCAN can turn an insulating oxide or halide with moments into a metal.", "The magnetic orders were compared without spin–orbit coupling, which is strong on Os, and can change which is lowest.", "r²SCAN can give a metal moments that are too large, or that the real one lacks, and can choose the wrong order."], "caution": "The crystal's structure or ground state is in some doubt; see the notes after the results.", "structure": {"cell": {"a": 5.109, "c": 4.747}, "sites": [["Tl", "1a", 0, 0, 0], ["Cr", "1d", "1/3", "2/3", 0.5], ["Os", "1f", "2/3", "1/3", 0.5], ["O", "6l", 0.3723, 0.0028, 0.7212]], "relaxed_in": "r²SCAN", "starting_structure": "a calculated one from the Alexandria database"}, "values": {"band_gap_eV": 0.0}, "ground_state": {"method": "r²SCAN", "program": "dft", "energy_above_hull_meV_per_atom": 94, "band_gap_eV": 0.0, "band_gap_with_spin_orbit_eV": 0.0, "magnetic_order": "antiferromagnetic"}, "notes_on_the_results": {"notes": ["The remaining notes are on the crystal's structure and ground state.", "In its magnetic order, a distortion strains the crystal by up to 0.5% and shifts atoms by up to 0.01 Å, which is averaged out in the structure that is given."]}, "run_times": {"this_property": ["HSE06 single point with band energies, 2 runs (18 atoms, 75 k-points, bands at 12 k-points, spin-polarised): 2.6 to 3.8 min each on 16 vCPUs (Intel Xeon).", "PBEsol+U single point, 8 runs (18 atoms, 18 k-points, spin-polarised): 12 to 21 s each on 4 vCPUs (Intel Xeon), summing to 2.3 min.", "PBEsol+U search for the lowest filling of the orbitals (18 atoms, 18 k-points, spin-polarised, light settings): 74 s on 4 vCPUs (Intel Xeon).", "Together these used 1.9 vCPU-hours."]}}